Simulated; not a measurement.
{"formula": "Rb8ZrMo6O24", "space_group": "C2/m", "property": "electric field gradients and quadrupole couplings", "method": {"name": "r²SCAN", "program": "dft", "known_error": "In our tests on 74 crystals, 83 quadrupole couplings of various elements lay typically 10% from the measured ones, and within 25% four times in five, though small ones can be far off."}, "notes": ["The gradients are for atoms at rest. Vzz is the tensor's principal value of largest size. A coupling is the size of eQVzz/h, for the isotope's tabulated quadrupole moment Q (Stone, IAEA, INDC(NDS)-0833, 2021). A site's number counts its element's sites in the structure's order.", "The remaining notes are on the crystal's structure and ground state.", "In a wide-gap oxide of Ti, V, Nb, Ta, Mo or W, the gap in r²SCAN is typically 0 to 15% below the measured edge of absorption, by our tests."], "caution": "Some of these results are doubtful; see the notes after them.", "structure": {"cell": {"a": 9.975, "b": 18.898, "c": 7.962, "beta": 107.74}, "sites": [["Rb", "4g", 0, 0.3379, 0], ["Rb", "4i", 0.21, 0, 0.1547], ["Rb", "8j", 0.1899, 0.3258, 0.6052], ["Zr", "2c", 0, 0, 0.5], ["Mo", "4i", 0.3906, 0, 0.7098], ["Mo", "8j", 0.1005, 0.157, 0.7939], ["O", "4i", 0.219, 0, 0.535], ["O", "4i", 0.352, 0, 0.9086], ["O", "8j", 0.0087, 0.2311, 0.2685], ["O", "8j", 0.0089, 0.4254, 0.3044], ["O", "8j", 0.0075, 0.076, 0.6939], ["O", "8j", 0.1686, 0.1483, 0.0239], ["O", "8j", 0.2402, 0.1709, 0.7103]], "relaxed_in": "r²SCAN", "starting_structure": "a calculated one from the Materials Project"}, "values": {"sites": {"Rb1": {"Vzz_1e21_V_per_m2": -6.44, "asymmetry": 0.53, "Vzz_axis": "at 33° to its shortest bond (to O)", "isotope": "87Rb", "quadrupole_coupling_size_MHz": 20.8, "highest_NQR_line_MHz": 10.9}, "Rb2": {"Vzz_1e21_V_per_m2": -5.91, "asymmetry": 0.93, "Vzz_axis": "towards a neighbouring O", "isotope": "87Rb", "quadrupole_coupling_size_MHz": 19.1, "highest_NQR_line_MHz": 10.8}, "Rb3": {"Vzz_1e21_V_per_m2": 4.8, "asymmetry": 0.84, "Vzz_axis": "at 87° to its shortest bond (to O)", "isotope": "87Rb", "quadrupole_coupling_size_MHz": 15.5, "highest_NQR_line_MHz": 8.62}, "Zr": {"Vzz_1e21_V_per_m2": -5.4, "asymmetry": 0.76, "isotope": "91Zr", "quadrupole_coupling_size_MHz": 23.0, "highest_NQR_line_MHz": 6.33}, "Mo1": {"Vzz_1e21_V_per_m2": -3.61, "asymmetry": 0.53, "isotope": "95Mo", "quadrupole_coupling_size_MHz": 1.92, "highest_NQR_line_MHz": 0.549}, "Mo2": {"Vzz_1e21_V_per_m2": 4.66, "asymmetry": 0.49, "isotope": "95Mo", "quadrupole_coupling_size_MHz": 2.48, "highest_NQR_line_MHz": 0.713}, "O1": {"Vzz_1e21_V_per_m2": 3.13, "asymmetry": 0.01, "isotope": "17O", "quadrupole_coupling_size_MHz": 1.94, "highest_NQR_line_MHz": 0.582}, "O2": {"Vzz_1e21_V_per_m2": 1.49, "asymmetry": 0.39, "isotope": "17O", "quadrupole_coupling_size_MHz": 0.923, "highest_NQR_line_MHz": 0.269}, "O3": {"Vzz_1e21_V_per_m2": -2.02, "asymmetry": 0.68, "isotope": "17O", "quadrupole_coupling_size_MHz": 1.25, "highest_NQR_line_MHz": 0.348}, "O4": {"Vzz_1e21_V_per_m2": -2.19, "asymmetry": 0.52, "isotope": "17O", "quadrupole_coupling_size_MHz": 1.36, "highest_NQR_line_MHz": 0.388}, "O5": {"Vzz_1e21_V_per_m2": 2.83, "asymmetry": 0.14, "isotope": "17O", "quadrupole_coupling_size_MHz": 1.75, "highest_NQR_line_MHz": 0.523}, "O6": {"Vzz_1e21_V_per_m2": -1.72, "asymmetry": 0.94, "isotope": "17O", "quadrupole_coupling_size_MHz": 1.06, "highest_NQR_line_MHz": 0.284}, "O7": {"Vzz_1e21_V_per_m2": -1.97, "asymmetry": 0.68, "isotope": "17O", "quadrupole_coupling_size_MHz": 1.22, "highest_NQR_line_MHz": 0.341}}}, "ground_state": {"method": "r²SCAN", "program": "dft", "energy_above_hull_meV_per_atom": 0, "magnetic_order": "none"}, "notes_on_the_results": {"notes": ["Where the asymmetry is near 1, Vzz's sign and axis say little."]}, "run_times": {"this_property": ["r²SCAN single point with electric field gradients (39 atoms, 60 k-points): 29 s on 16 vCPUs (AMD EPYC)."]}}